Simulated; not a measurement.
{"formula": "Ti4Mo3Ga", "space_group": "Pmmm", "property": "plasma frequency and Fermi velocity", "method": {"name": "r²SCAN", "program": "The DFT code and BoltzTraP2 26.3.1", "known_error": "In our tests on 28 metals, its plasma frequencies missed the measured ones by 13% in the median and were mostly too high, most of all in the magnets Fe and FeSn, at 1.7 and 2.6 times the measured."}, "notes": ["BoltzTraP2 interpolated the bands from 704 irreducible k-points. The sums over the Fermi surface are at 300 K, without spin–orbit coupling. The plasma frequency is Drude's, unscreened. All electrons are taken to have one mean free path λ, which isn't calculated. Correlations that make electrons heavier are left out."], "structure": {"cell": {"a": 3.223, "b": 4.512, "c": 8.645}, "sites": [["Ti", "1a", 0, 0, 0], ["Ti", "1c", 0, 0, 0.5], ["Ti", "2r", 0, 0.5, 0.2384], ["Mo", "1f", 0.5, 0.5, 0], ["Mo", "2s", 0.5, 0, 0.2572], ["Ga", "1h", 0.5, 0.5, 0.5]], "relaxed_in": "r²SCAN", "starting_structure": "a calculated one from the Alexandria database"}, "values": {"plasma_frequency_eV": 4.6, "rms_fermi_velocity_1e5_m_per_s": 3.73, "resistivity_times_mean_free_path_1e-16_ohm_m2": 9.55, "lowest_plasma_frequency_eV": 2.89, "highest_plasma_frequency_eV": 6.44, "resistivity_times_mean_free_path_along_best_axis_1e-16_ohm_m2": 5.06, "resistivity_times_mean_free_path_along_worst_axis_1e-16_ohm_m2": 21.8}, "ground_state": {"method": "r²SCAN", "program": "dft", "energy_above_hull_meV_per_atom": 58, "magnetic_order": "none"}, "notes_on_the_results": {"notes": ["The plasma frequency is 6.44 eV along a, 3.69 along b and 2.89 along c, with a root mean square of 4.60. On their own k-mesh, these sums have 0.91 states per eV and atom at the Fermi level.", "The resistivity times λ is 5.06 × 10⁻¹⁶ Ω m² along a, 14.1 along b and 21.8 along c, with a harmonic mean of 9.55."]}, "run_times": {"this_property": ["r²SCAN single point with band energies (8 atoms, 378 k-points, bands at 112 k-points): 19 s on 4 vCPUs (AMD EPYC).", "r²SCAN single point with band energies, 4 runs (8 atoms, 378 k-points): from 8 s (bands at 288 k-points) to 14 s (bands at 704 k-points) on 16 vCPUs (AMD EPYC), summing to 44 s.", "BoltzTraP2, band interpolation and Boltzmann transport, 3 runs (8 atoms, 8 bands): from 6 s (112 irreducible k-points) to 11 s (704 irreducible k-points) on 4 vCPUs (Intel Xeon), summing to 26 s.", "Together these used 15 vCPU-minutes."]}}